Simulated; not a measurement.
{"formula": "Sc3CuGe3", "space_group": "C2/m", "property": "Bader charges", "method": {"name": "r²SCAN, with Bader's analysis of the density", "program": "our DFT code", "known_error": "In our tests on over 100 crystals, our DFT code's and VASP's mean charges of an element differed by 0.01 e in the median, and by about 0.3 e at most, in perchlorates, where our DFT code's match a calculation with all the electrons."}, "notes": ["Sites are numbered by element in the order of the structure's list, and are given only where an element's atoms differ by 0.05 e or more.", "A Bader charge is not an oxidation state: in a salt it's usually smaller, and in an alloy it also counts how the atoms share the space.", "Our own script averages the atoms' charges, and gives any maximum of the density on a bond between two like atoms of a non-metal or metalloid to those atoms.", "Electrons between the atoms, as in an electride, count as an atom's unless the density has a maximum there."], "structure": {"cell": {"a": 10.046, "b": 4.044, "c": 13.106, "beta": 109.95}, "sites": [["Sc", "4i", 0.0289, 0, 0.38], ["Sc", "4i", 0.0995, 0, 0.923], ["Sc", "4i", 0.2391, 0, 0.2241], ["Cu", "4i", 0.2628, 0, 0.6047], ["Ge", "4i", 0.3657, 0, 0.4506], ["Ge", "4i", 0.373, 0, 0.9239], ["Ge", "4i", 0.4751, 0, 0.7672]], "relaxed_in": "r²SCAN", "starting_structure": "a calculated one from the Alexandria database"}, "values": {"mean_charges_e": {"Sc": 1.5, "Cu": -0.48, "Ge": -1.34}, "charges_of_unlike_sites_e": {"Sc1": 1.53, "Sc2": 1.48, "Sc3": 1.49, "Ge1": -0.95, "Ge2": -1.56, "Ge3": -1.51}, "mean_basin_volumes_Å3": {"Sc": 11.9, "Cu": 15.7, "Ge": 24.6}}, "ground_state": {"method": "r²SCAN", "program": "our DFT code", "energy_above_hull_meV_per_atom": 32, "magnetic_order": "none"}, "run_times": {"this_property": ["Our DFT code, r²SCAN single point with Bader charges (14 atoms, 400 k-points): 32 s on 16 vCPUs (AMD EPYC)."]}}